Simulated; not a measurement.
{"formula": "Ca2LaAlO", "space_group": "P4/mmm", "property": "Bader charges", "method": {"name": "r²SCAN, with Bader's analysis of the density", "program": "our DFT code", "known_error": "In our tests on over 100 crystals, our DFT code's and VASP's mean charges of an element differed by 0.01 e in the median, and by about 0.3 e at most, in perchlorates, where our DFT code's match a calculation with all the electrons."}, "notes": ["A Bader charge is not an oxidation state: in a salt it's usually smaller, and in an alloy it also counts how the atoms share the space.", "Our own script averages the atoms' charges, and gives any maximum of the density on a bond between two like atoms of a non-metal or metalloid to those atoms.", "Electrons between the atoms, as in an electride, count as an atom's unless the density has a maximum there."], "caution": "The crystal's structure or ground state is in some doubt; see the notes after the results.", "values": {"mean_charges_e": {"Ca": 1.3, "La": 1.23, "Al": -2.31, "O": -1.52}, "mean_basin_volumes_Å3": {"Ca": 15.1, "La": 25.9, "Al": 47.0, "O": 15.0}}, "structure": {"cell": {"a": 4.822, "c": 5.075}, "sites": [["Ca", "2e", 0, 0.5, 0.5], ["La", "1a", 0, 0, 0], ["Al", "1c", 0.5, 0.5, 0], ["O", "1b", 0, 0, 0.5]], "relaxed_in": "r²SCAN", "starting_structure": "a calculated one from the Alexandria database"}, "ground_state": {"method": "r²SCAN", "program": "our DFT code", "energy_above_hull_meV_per_atom": 37, "magnetic_order": "none"}, "notes_on_the_results": {"notes": ["The remaining notes are on the crystal's structure and ground state.", "The ground state's bands, in r²SCAN, touch or overlap only slightly, and that functional can close a real gap."]}, "run_times": {"this_property": ["Our DFT code, r²SCAN single point with Bader charges (5 atoms, 700 k-points): 12 s on 4 vCPUs (AMD EPYC)."]}}